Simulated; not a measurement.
{"material": "amorphous SiO₂/largely crystalline HfO₂ with an oxide layer of In", "family": "dipole layers between amorphous silica and largely crystalline hafnia", "design": {"dopant": "In", "codopant": null, "share": 50}, "added_cations_1e14_per_cm2": {"In": 7.26}, "method": "Learned potentials made this structure. NEP89 quenched the two films, and PET-MAD relaxed them, and then, with every mass set to 25 u, melted the middle of the stack at 5000 K, held it at 3200 K for 4.5 ps, cooled it to 1400 K in 9 ps and then to 100 K, and relaxed it. r²SCAN at 500 eV (PAW, Γ point, dipole correction) then relaxed it for up to 12 steps, towards 0.12 eV/Å. Atoms tagged 0 stayed where the potentials put them, and those tagged 2 moved as one body. The undoped stacks' and crystalline oxides' values were calculated beforehand in the DFT code, with the same PAW files. A threshold shift is the vacuum step of a blank, which is the same stack with a layer of HfO₂, less this stack's.", "check_against_measurements": "This method missed its check: for six elements, differences between mean shifts were 0.32 V off, where 0.25 was allowed and predicting no change gives 0.44. That supports a large change's direction, and not its size. The other quantities are unchecked. No measured shift was compared for In.", "limits": "There is no silicon channel, gate metal or fixed charge, and the layer was put at the interface by hand. The potentials have no explicit long-range electrostatics. PET-MAD's energies favour large dipoles more than r²SCAN's do, so it probably exaggerates differences between layers. The slab's free faces can set its gap. The melt's height is fixed by an assumed volume for each oxide, which the added thickness mostly repeats.", "note": "This is one small glass. Its step scatters from glass to glass by 0.6 to 1.2 V, depending on the layer, so only the mean of many is a prediction. A state's shares are as the DFT code divides it among the atoms, and another division would give other shares.", "zero_of_the_shifts": "The blank only adds HfO₂ to HfO₂, which should shift nothing, yet its vacuum step lies 0.26 ± 0.05 V from that of the stack with no layer, for an unknown cause. So the zero of these shifts is unsure by about that much, and those from the blank were mostly more negative than the measured ones. This layer's mean shift is negative from the blank and positive from the stack with no layer, so the calculation doesn't show which way it moves a threshold.", "threshold_shift_of_all_cells_V": {"mean": -0.026, "standard_error": 0.066, "cells": 124, "mean_from_the_stack_with_no_layer": 0.25}, "r2SCAN": {"vacuum_step_hafnia_less_silica_eV": -1.751, "slab_gap_eV": 2.685, "highest_filled_state_shares": {"O": 0.96, "Si": 0.02, "Hf": 0.0, "In": 0.02}, "lowest_empty_state_shares": {"O": 0.56, "Si": 0.02, "Hf": 0.05, "In": 0.38}, "threshold_shift_V": 0.724, "largest_force_left_eV_per_angstrom": 0.056, "dopants": {"In": {"effective_coordination_number": 4.65, "oxygen_bond_angstrom": 2.129, "share_of_its_oxygens_on_Si": 0.32, "share_of_its_oxygens_on_Hf": 0.56}}, "Si_O_Si_bridges": 45, "oxygens_on_one_Si": 7, "O_O_bonds": 0}, "structure_from_the_learned_potentials": {"cell_angstrom": [10.5, 10.5, 29.0], "elements": "O Si O Si O O O O O O Si O Si O O O O Si O Si O O O Si O O Si O O O O Si Si Si O O Si O Si O O O O O O O Si Si Si O Si O Si Si O Si O O O O Si O Si Si O O O O O O Si O O Hf O O O O O O O Hf O O Hf O O Hf Hf Hf Hf O O O O O Hf O O O O O Hf O Hf Hf Hf O Hf O Hf Hf O O O Hf O Hf Hf O O O O Hf O O O O O O Hf O O Hf O O Hf O O Hf Hf O O O O In O O In O In O O In O In O In O O O In O In", "tags": "10001100010110110101101110011001111100011100111000100111100001000000010011211212221112221112221121211221212112211211211221221222211222112112221111111111111111111111", "positions_angstrom": [[1.451, 3.318, 10.294], [8.499, 0.38, 6.452], [6.005, 5.307, 8.044], [9.253, 5.872, 6.986], [5.48, 0.455, 15.137], [6.98, 3.949, 10.001], [2.183, 1.842, 8.232], [8.112, 10.235, 7.895], [0.698, 2.908, 6.312], [6.306, 8.925, 9.239], [9.8, 2.844, 7.159], [9.973, 6.16, 10.855], [0.998, 2.02, 9.38], [5.594, 0.103, 7.425], [2.917, 3.474, 12.541], [9.265, 10.234, 12.266], [1.512, 9.627, 7.901], [6.384, 7.916, 10.483], [10.091, 1.973, 8.496], [9.006, 7.016, 9.868], [4.599, 3.247, 9.91], [7.318, 10.379, 5.44], [6.339, 1.016, 9.722], [5.224, 1.85, 10.615], [6.965, 8.827, 11.747], [7.854, 5.862, 6.154], [1.434, 7.113, 6.137], [1.42, 9.843, 12.402], [2.739, 8.168, 9.854], [1.994, 0.681, 5.872], [9.397, 4.352, 7.525], [1.97, 8.452, 13.15], [0.198, 0.402, 11.968], [1.98, 4.352, 11.468], [0.872, 7.302, 13.143], [5.005, 7.127, 10.688], [5.011, 2.874, 6.237], [5.503, 6.865, 5.936], [4.252, 7.87, 5.944], [7.452, 6.731, 10.233], [3.242, 7.884, 12.347], [0.729, 0.82, 10.474], [9.069, 6.907, 8.25], [4.816, 9.271, 5.228], [9.238, 8.577, 10.33], [2.801, 5.642, 10.877], [7.1, 3.661, 11.649], [2.5, 8.381, 8.293], [2.096, 2.129, 6.628], [8.59, 2.023, 6.429], [3.422, 7.149, 10.928], [5.71, 4.23, 5.656], [5.738, 3.947, 8.92], [10.208, 6.252, 12.549], [8.572, 3.127, 11.978], [8.608, 8.795, 11.833], [0.789, 4.849, 12.431], [1.685, 7.072, 7.757], [0.053, 6.23, 6.019], [9.991, 10.393, 6.146], [1.025, 9.971, 6.371], [6.022, 2.407, 11.927], [6.66, 10.376, 8.607], [6.28, 5.552, 6.443], [3.852, 8.416, 7.411], [5.303, 1.534, 5.355], [3.381, 3.003, 6.202], [5.571, 2.79, 7.781], [1.128, 8.597, 5.542], [0.549, 1.677, 12.915], [5.718, 0.02, 5.802], [2.946, 6.941, 5.452], [3.033, 0.039, 17.984], [8.315, 9.237, 18.497], [6.427, 9.191, 21.952], [4.626, 5.113, 20.175], [4.952, 7.397, 19.271], [6.424, 3.944, 21.953], [2.847, 5.098, 17.963], [8.177, 3.618, 23.764], [8.177, 8.869, 23.765], [4.675, 5.058, 22.247], [6.631, 2.156, 17.492], [4.528, 8.979, 16.558], [9.906, 1.611, 19.679], [9.925, 9.192, 21.948], [1.183, 1.176, 23.712], [8.175, 10.307, 22.238], [1.201, 3.789, 17.642], [2.958, 1.521, 19.518], [9.778, 0.727, 16.264], [9.929, 1.217, 21.757], [4.677, 1.176, 23.711], [2.923, 3.945, 21.954], [9.938, 4.98, 18.03], [4.77, 2.47, 19.471], [4.677, 10.306, 22.239], [9.897, 0.103, 18.306], [1.174, 3.616, 23.772], [8.809, 1.648, 14.838], [7.738, 3.996, 15.449], [6.426, 6.468, 21.762], [2.925, 7.722, 23.343], [8.219, 5.183, 20.189], [2.925, 2.469, 23.339], [6.424, 6.044, 19.63], [9.926, 2.471, 23.34], [1.129, 2.667, 19.559], [1.191, 9.473, 18.354], [1.171, 8.869, 23.766], [1.176, 5.056, 22.246], [9.796, 6.285, 19.545], [1.276, 0.071, 20.04], [2.928, 1.222, 21.751], [8.197, 10.491, 20.117], [3.05, 6.266, 19.574], [4.672, 3.616, 23.767], [4.527, 9.159, 18.549], [3.209, 10.352, 15.759], [9.929, 3.941, 21.953], [8.169, 1.179, 23.709], [1.161, 5.61, 20.081], [1.182, 6.428, 23.715], [1.174, 10.308, 22.238], [6.392, 4.88, 18.039], [2.93, 6.472, 21.759], [2.924, 9.196, 21.957], [9.925, 6.468, 21.762], [8.178, 6.428, 23.717], [8.956, 7.522, 12.761], [6.468, 1.331, 19.451], [6.424, 1.218, 21.753], [4.677, 8.865, 23.765], [6.427, 7.72, 23.344], [1.097, 10.273, 16.376], [8.167, 2.532, 19.548], [9.926, 7.724, 23.341], [10.242, 8.088, 18.67], [2.576, 8.102, 18.827], [6.424, 2.47, 23.337], [8.178, 5.058, 22.244], [4.676, 6.425, 23.721], [4.566, 0.028, 20.098], [6.407, 9.992, 18.36], [6.6, 4.872, 12.598], [4.664, 3.72, 17.703], [2.831, 2.521, 17.678], [7.849, 7.411, 19.064], [2.959, 3.471, 14.687], [9.965, 2.403, 17.436], [6.516, 2.264, 15.316], [2.573, 8.966, 14.548], [4.776, 3.584, 15.598], [2.73, 1.329, 12.443], [9.432, 5.371, 13.752], [8.162, 3.774, 17.558], [6.864, 7.286, 15.39], [6.441, 9.194, 15.521], [2.976, 1.364, 14.486], [4.013, 0.862, 11.011], [8.358, 9.778, 16.489], [9.669, 3.27, 13.682], [1.192, 3.754, 15.642], [7.436, 5.79, 14.205]]}, "structure_after_r2SCAN": {"cell_angstrom": [10.5, 10.5, 29.0], "elements": "O Si O Si O O O O O O Si O Si O O O O Si O Si O O O Si O O Si O O O O Si Si Si O O Si O Si O O O O O O O Si Si Si O Si O Si Si O Si O O O O Si O Si Si O O O O O O Si O O Hf O O O O O O O Hf O O Hf O O Hf Hf Hf Hf O O O O O Hf O O O O O Hf O Hf Hf Hf O Hf O Hf Hf O O O Hf O Hf Hf O O O O Hf O O O O O O Hf O O Hf O O Hf O O Hf Hf O O O O In O O In O In O O In O In O In O O O In O In", "tags": "10001100010110110101101110011001111100011100111000100111100001000000010011211212221112221112221121211221212112211211211221221222211222112112221111111111111111111111", "positions_angstrom": [[1.369, 3.451, 10.146], [8.499, 0.38, 6.452], [6.005, 5.307, 8.044], [9.253, 5.872, 6.986], [5.444, 0.587, 14.771], [7.045, 3.933, 9.911], [2.183, 1.842, 8.232], [8.112, 10.235, 7.895], [0.698, 2.908, 6.312], [6.288, 8.922, 9.218], [9.8, 2.844, 7.159], [10.042, 6.29, 10.822], [0.994, 2.079, 9.336], [5.594, 0.103, 7.425], [2.908, 3.532, 12.302], [9.216, 10.366, 12.14], [1.512, 9.627, 7.901], [6.386, 7.926, 10.466], [10.091, 1.973, 8.496], [9.021, 7.08, 9.845], [4.667, 3.239, 9.967], [7.318, 10.379, 5.44], [6.434, 1.028, 9.723], [5.355, 1.855, 10.653], [6.953, 8.87, 11.718], [7.854, 5.862, 6.154], [1.434, 7.113, 6.137], [1.361, 9.82, 12.285], [2.762, 8.24, 9.85], [1.994, 0.681, 5.872], [9.397, 4.352, 7.525], [1.984, 8.496, 13.067], [0.196, 0.447, 11.92], [1.939, 4.443, 11.323], [0.919, 7.326, 13.167], [5.022, 7.11, 10.654], [5.011, 2.874, 6.237], [5.503, 6.865, 5.936], [4.252, 7.87, 5.944], [7.485, 6.764, 10.252], [3.259, 7.876, 12.302], [0.84, 0.91, 10.47], [9.069, 6.907, 8.25], [4.816, 9.271, 5.228], [9.195, 8.666, 10.238], [2.762, 5.716, 10.728], [7.228, 3.734, 11.55], [2.5, 8.381, 8.293], [2.096, 2.129, 6.628], [8.59, 2.023, 6.429], [3.44, 7.181, 10.872], [5.71, 4.23, 5.656], [5.738, 3.947, 8.92], [10.232, 6.374, 12.508], [8.732, 3.3, 11.858], [8.599, 8.906, 11.745], [0.805, 4.921, 12.367], [1.685, 7.072, 7.757], [0.053, 6.23, 6.019], [9.991, 10.393, 6.146], [1.025, 9.971, 6.371], [6.209, 2.434, 11.929], [6.66, 10.376, 8.607], [6.28, 5.552, 6.443], [3.852, 8.416, 7.411], [5.303, 1.534, 5.355], [3.381, 3.003, 6.202], [5.571, 2.79, 7.781], [1.128, 8.597, 5.542], [0.562, 1.689, 12.89], [5.718, 0.02, 5.802], [2.946, 6.941, 5.452], [3.02, 0.158, 17.633], [8.284, 9.344, 18.086], [6.387, 9.318, 21.531], [4.578, 5.221, 19.754], [4.9, 7.513, 18.935], [6.384, 4.072, 21.532], [2.784, 5.206, 17.536], [8.137, 3.746, 23.343], [8.136, 8.997, 23.344], [4.634, 5.186, 21.826], [6.508, 2.268, 17.115], [4.572, 9.12, 16.233], [9.85, 1.706, 19.262], [9.885, 9.32, 21.528], [1.143, 1.303, 23.291], [8.135, 10.435, 21.818], [1.129, 3.9, 17.274], [2.907, 1.649, 19.117], [9.755, 0.835, 15.879], [9.888, 1.345, 21.337], [4.637, 1.303, 23.29], [2.883, 4.073, 21.533], [9.896, 5.104, 17.625], [4.697, 2.59, 19.078], [4.637, 10.434, 21.819], [9.855, 0.201, 17.897], [1.134, 3.744, 23.351], [8.718, 1.785, 14.536], [7.681, 4.104, 15.183], [6.386, 6.596, 21.341], [2.885, 7.85, 22.923], [8.179, 5.295, 19.771], [2.885, 2.597, 22.918], [6.385, 6.172, 19.223], [9.886, 2.599, 22.919], [1.087, 2.783, 19.146], [1.154, 9.58, 17.944], [1.131, 8.997, 23.345], [1.136, 5.184, 21.826], [9.75, 6.407, 19.128], [1.229, 0.186, 19.629], [2.888, 1.35, 21.331], [8.184, 10.616, 19.707], [3.006, 6.375, 19.149], [4.631, 3.744, 23.347], [4.499, 9.26, 18.194], [3.258, 10.537, 15.489], [9.889, 4.069, 21.532], [8.129, 1.307, 23.288], [1.12, 5.712, 19.663], [1.142, 6.556, 23.295], [1.134, 10.436, 21.818], [6.34, 5.016, 17.645], [2.89, 6.6, 21.338], [2.884, 9.324, 21.536], [9.885, 6.595, 21.341], [8.137, 6.555, 23.296], [9.038, 7.692, 12.694], [6.401, 1.434, 19.037], [6.384, 1.346, 21.332], [4.637, 8.993, 23.344], [6.387, 7.847, 22.923], [1.083, 10.436, 16.026], [8.114, 2.64, 19.141], [9.886, 7.852, 22.92], [10.208, 8.203, 18.263], [2.548, 8.212, 18.406], [6.384, 2.598, 22.916], [8.138, 5.185, 21.823], [4.636, 6.553, 23.3], [4.548, 0.161, 19.706], [6.384, 10.1, 17.996], [6.645, 4.957, 12.425], [4.64, 3.827, 17.3], [2.772, 2.628, 17.233], [7.825, 7.524, 18.676], [2.899, 3.603, 14.426], [9.916, 2.504, 17.088], [6.485, 2.397, 14.869], [2.61, 9.065, 14.415], [4.754, 3.746, 15.208], [2.696, 1.406, 12.215], [9.433, 5.521, 13.677], [8.094, 3.864, 17.231], [6.82, 7.422, 15.149], [6.418, 9.335, 15.134], [2.983, 1.518, 14.237], [4.183, 0.832, 11.054], [8.334, 9.887, 16.089], [9.808, 3.441, 13.591], [1.024, 3.777, 15.243], [7.415, 5.894, 14.045]]}, "run_times": ["melt and quench of 2 cells with the learned potential PET-MAD, 64 runs (164 atoms): 2,241 to 4,167 s each on 4 vCPUs (AMD EPYC, Intel Xeon).", "r²SCAN relaxation, 127 runs (164 atoms): 98 to 1,196 s each on 16 vCPUs (AMD EPYC, Intel Xeon).", "HSE06 single point, 4 runs (164 atoms): 420 to 508 s each on 16 vCPUs (AMD EPYC)."]}